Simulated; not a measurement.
{"formula": "K2ZnCr2O8·2H2O", "space_group": "C2/c", "property": "elastic stiffness", "method": {"name": "r²SCAN, from the stresses under strains of about 1% with the atoms relaxed, at 0 K", "program": "dft", "known_error": "In our tests of r²SCAN on semiconductors and insulators without moments, the bulk modulus was typically 6% from the measured one (167 crystals), and the shear modulus 4%, mostly too high (57)."}, "notes": ["The constants are the independent ones, in Voigt's notation, with x along a and y in the plane of a and b.", "The first three moduli are a polycrystal's, as Hill's means of Reuss's and Voigt's bounds, and they give the sound speeds and the Debye temperature. The hydrostatic bulk modulus is a single crystal's, in the limit of zero pressure. The minimum conductivity is Cahill's estimate of what vibrations alone would carry in the same solid fully disordered, at high temperature, and isn't the crystal's.", "An elastically stable crystal can still have unstable vibrations.", "The remaining notes are on the crystal's structure and ground state.", "In a chromate or an alkali metal's vanadate, the gap in r²SCAN can be too wide, as four were by 15 to 23% in our tests."], "values": {"bulk_modulus_GPa": 36.3, "shear_modulus_GPa": 18.9, "young_modulus_GPa": 48.4, "poisson_ratio": 0.28, "elastically_stable": true, "elastic_constants_GPa": {"C11": 76.7, "C12": 32.5, "C13": 21.4, "C22": 99.1, "C23": 25.1, "C33": 36.3, "C44": 16.9, "C55": 19.0, "C66": 22.2, "C15": -3.0, "C25": -8.7, "C35": -4.6, "C46": -7.0}, "density_g_per_cm3": 2.96, "hydrostatic_bulk_modulus_GPa": 31.4, "bulk_modulus_bounds_GPa": [31.4, 41.1], "shear_modulus_bounds_GPa": [17.3, 20.5], "universal_anisotropy_index": 1.2, "bulk_over_shear_modulus": 1.92, "young_moduli_along_x_y_z_GPa": [60.2, 75.2, 27.0], "linear_compressibilities_along_x_y_z_per_TPa": [5.58, 3.1, 23.1], "longitudinal_sound_speed_km_per_s": 4.56, "transverse_sound_speed_km_per_s": 2.53, "mean_sound_speed_km_per_s": 2.82, "debye_temperature_K": 365, "minimum_lattice_thermal_conductivity_W_per_m_K": 1.0}, "structure": {"cell": {"a": 14.933, "b": 5.625, "c": 12.317, "beta": 116.87}, "sites": [["K", "8f", 0.1338, 0.1709, 0.0497], ["Zn", "4e", 0, 0.1486, 0.25], ["Cr", "8f", 0.1117, 0.3484, 0.7118], ["O", "8f", 0.0373, 0.4187, 0.1589], ["O", "8f", 0.0457, 0.0982, 0.6626], ["O", "8f", 0.1465, 0.1709, 0.3946], ["O", "8f", 0.1646, 0.3552, 0.86], ["O", "8f", 0.1973, 0.3623, 0.6645], ["H", "8f", 0.1545, 0.3432, 0.4065], ["H", "8f", 0.1979, 0.1312, 0.3685]], "relaxed_in": "r²SCAN", "starting_structure": "a calculated one from the Materials Project"}, "ground_state": {"method": "r²SCAN", "program": "dft", "energy_above_hull_meV_per_atom": 0, "magnetic_order": "none"}, "run_times": {"this_property": ["r²SCAN relaxation in a fixed cell for the elastic constants, 9 runs (38 atoms, 50 k-points): from 25 s to 47 s (both of those: 6 steps) on 16 vCPUs, summing to 5.2 min."]}}